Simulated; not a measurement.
{"material": "amorphous SiO₂/largely crystalline HfO₂ with an oxide layer of 50% C and 50% Sr", "family": "dipole layers between amorphous silica and largely crystalline hafnia", "design": {"dopant": "C", "codopant": "Sr", "share": 50}, "added_cations_1e14_per_cm2": {"C": 3.63, "Sr": 3.63}, "method": "Learned potentials made this structure. NEP89 quenched the two films, and PET-MAD relaxed them, and then, with every mass set to 25 u, melted the middle of the stack at 5000 K, held it at 3200 K for 4.5 ps, cooled it to 1400 K in 9 ps and then to 100 K, and relaxed it. r²SCAN at 500 eV (PAW, Γ point, dipole correction) then relaxed it for up to 12 steps, towards 0.12 eV/Å. Atoms tagged 0 stayed where the potentials put them, and those tagged 2 moved as one body. The undoped stacks' and crystalline oxides' values were calculated beforehand in the DFT code, with the same PAW files. A threshold shift is the vacuum step of a blank, which is the same stack with a layer of HfO₂, less this stack's. In trials with C alone, no chain of bonds joined the silica to the hafnia in 12 of 16 cells. The shift of such a cell is that of two separate faces with the oxide between them, and not of a bonded gate stack. About half of the carbon was free CO₂.", "check_against_measurements": "This method missed its check: for six elements, differences between mean shifts were 0.32 V off, where 0.25 was allowed and predicting no change gives 0.44. That supports a large change's direction, and not its size. The other quantities are unchecked. No measured shift was compared for C. Measured with Sr alone, in other stacks: the most negative of five caps of unknown dose (Kirsch et al., Applied Physics Letters, 2008), whose shifts were 0.25 to 0.6 V in size (Sivasubramani et al., VLSI Symposium 2007).", "limits": "There is no silicon channel, gate metal or fixed charge, and the layer was put at the interface by hand. The potentials have no explicit long-range electrostatics. PET-MAD's energies favour large dipoles more than r²SCAN's do, so it probably exaggerates differences between layers. The slab's free faces can set its gap. The melt's height is fixed by an assumed volume for each oxide, which the added thickness mostly repeats.", "note": "This is one small glass. Its step scatters from glass to glass by 0.6 to 1.2 V, depending on the layer, so only the mean of many is a prediction. A state's shares are as the DFT code divides it among the atoms, and another division would give other shares.", "zero_of_the_shifts": "The blank only adds HfO₂ to HfO₂, which should shift nothing, yet its vacuum step lies 0.26 ± 0.05 V from that of the stack with no layer, for an unknown cause. So the zero of these shifts is unsure by about that much, and those from the blank were mostly more negative than the measured ones.", "threshold_shift_of_all_cells_V": {"mean": -0.908, "standard_error": 0.102, "cells": 125, "mean_from_the_stack_with_no_layer": -0.639}, "r2SCAN": {"vacuum_step_hafnia_less_silica_eV": -0.18, "slab_gap_eV": 4.265, "highest_filled_state_shares": {"O": 0.95, "Si": 0.0, "Hf": 0.05, "C": 0.0, "Sr": 0.0}, "lowest_empty_state_shares": {"O": 0.71, "Si": 0.21, "Hf": 0.02, "C": 0.03, "Sr": 0.03}, "threshold_shift_V": -1.516, "largest_force_left_eV_per_angstrom": 0.567, "dopants": {"C": {"effective_coordination_number": 2.48, "oxygen_bond_angstrom": 1.223, "share_of_its_oxygens_on_Si": 0.0, "share_of_its_oxygens_on_Hf": 0.4}, "Sr": {"effective_coordination_number": 5.19, "oxygen_bond_angstrom": 2.487, "share_of_its_oxygens_on_Si": 0.2, "share_of_its_oxygens_on_Hf": 0.6}}, "Si_O_Si_bridges": 47, "oxygens_on_one_Si": 2, "O_O_bonds": 0}, "structure_from_the_learned_potentials": {"cell_angstrom": [10.5, 10.5, 30.0], "elements": "O O O O O Si Si O O O O O O O Si O O Si O O O Si Si Si Si O O Si O O O Si O Si O O O O O O O Si O O O Si O Si O O Si Si O O Si O Si O O Si Si O O O Si O Si O O Si O Si O O O O Hf Hf O Hf Hf O O O O O O O O Hf O O Hf Hf O Hf O Hf Hf O O O Hf O Hf Hf O Hf O Hf O O O O Hf O Hf Hf O Hf O Hf O Hf O O O O O O O O O O O O O O O Hf Hf Hf O O C O Sr O O Sr O O Sr O Sr O O C C C O O O O", "tags": "00010000110000011110000101110100111110010010011010111110110100111001111021121221221111122221212221111121122211212212122211121112221211222121211211111111111111111111", "positions_angstrom": [[8.595, 2.858, 5.34], [7.49, 2.323, 7.651], [4.572, 2.184, 7.935], [4.441, 6.253, 12.184], [8.938, 7.068, 8.592], [7.246, 3.088, 6.242], [4.482, 1.883, 6.346], [7.182, 4.684, 6.524], [7.946, 2.949, 11.718], [4.771, 0.103, 9.594], [0.291, 10.341, 8.005], [3.583, 8.041, 5.888], [9.866, 8.601, 6.299], [5.073, 6.066, 6.453], [10.054, 2.414, 5.943], [9.945, 4.663, 11.691], [1.914, 5.598, 12.176], [4.588, 1.721, 9.502], [3.188, 2.078, 10.226], [5.875, 2.416, 5.662], [7.478, 7.368, 6.49], [3.532, 6.531, 6.492], [8.811, 2.454, 8.573], [4.522, 7.866, 11.907], [6.568, 6.095, 7.027], [8.798, 3.803, 9.425], [2.368, 9.781, 10.509], [2.662, 2.258, 11.775], [2.935, 6.519, 8.013], [3.421, 4.964, 10.086], [10.207, 0.818, 5.605], [3.209, 9.513, 6.476], [1.106, 2.444, 11.908], [10.112, 8.771, 11.792], [0.775, 9.66, 12.568], [2.981, 0.81, 12.587], [9.031, 1.163, 9.517], [2.65, 5.409, 5.679], [6.499, 6.269, 8.648], [5.801, 2.307, 10.429], [4.184, 0.282, 6.101], [2.167, 3.931, 6.22], [0.97, 5.71, 9.727], [8.343, 9.506, 8.117], [10.048, 2.59, 7.553], [7.672, 6.798, 9.632], [3.557, 3.564, 12.322], [9.527, 10.202, 9.015], [7.779, 5.678, 10.81], [0.786, 3.398, 5.516], [3.386, 5.067, 11.718], [2.369, 9.876, 12.129], [9.974, 9.404, 10.322], [4.334, 8.129, 10.3], [0.571, 5.774, 11.308], [2.064, 4.099, 7.854], [3.659, 9.432, 9.582], [3.304, 8.656, 12.682], [1.741, 9.798, 5.881], [8.565, 4.261, 10.941], [8.673, 8.107, 7.323], [3.147, 9.31, 8.078], [10.456, 7.222, 11.693], [5.917, 8.572, 12.423], [7.241, 9.167, 11.673], [3.262, 2.797, 5.815], [2.335, 5.307, 8.925], [7.372, 8.211, 10.368], [7.215, 0.265, 11.363], [6.662, 1.808, 11.732], [8.667, 9.028, 12.531], [0.245, 10.005, 6.415], [3.978, 2.757, 24.593], [4.004, 0.662, 15.779], [2.399, 4.144, 18.83], [1.537, 2.756, 24.654], [3.825, 0.992, 20.525], [2.686, 4.506, 24.228], [9.186, 8.005, 22.639], [8.837, 3.94, 17.22], [0.098, 6.255, 23.129], [9.227, 9.76, 24.589], [2.557, 2.692, 20.882], [10.263, 8.374, 18.848], [7.237, 2.705, 17.38], [10.302, 9.71, 21.049], [9.572, 7.245, 15.44], [9.226, 2.76, 24.592], [6.785, 2.758, 24.646], [2.685, 1.005, 24.227], [6.466, 1.008, 22.828], [5.155, 4.594, 19.031], [7.932, 4.507, 24.22], [9.046, 4.595, 20.505], [1.536, 9.754, 24.652], [0.099, 2.757, 23.123], [9.189, 1.014, 22.636], [6.268, 2.894, 19.157], [9.063, 1.022, 20.588], [2.447, 8.373, 18.845], [5.106, 6.282, 21.02], [7.738, 4.801, 18.809], [2.685, 8.004, 24.229], [10.265, 6.252, 20.802], [6.273, 9.613, 18.982], [5.348, 6.258, 23.119], [6.462, 4.508, 22.829], [7.933, 8.007, 24.221], [7.857, 2.658, 20.352], [1.214, 2.647, 19.374], [3.938, 1.008, 22.642], [5.202, 5.345, 15.139], [6.786, 6.258, 24.645], [3.979, 9.76, 24.599], [1.216, 9.799, 19.476], [3.937, 8.012, 22.642], [6.368, 6.302, 19.451], [7.935, 1.008, 24.219], [1.214, 1.006, 22.838], [0.101, 9.755, 23.122], [7.634, 7.862, 18.859], [9.033, 7.989, 20.424], [2.646, 6.252, 20.536], [5.348, 2.757, 23.12], [10.339, 0.934, 19.087], [7.783, 6.272, 20.87], [5.09, 2.762, 20.954], [1.212, 4.508, 22.842], [1.538, 6.255, 24.66], [3.981, 6.258, 24.596], [7.851, 9.98, 20.217], [6.786, 9.758, 24.647], [2.441, 9.462, 15.633], [9.738, 0.629, 15.43], [9.183, 4.513, 22.637], [3.934, 4.511, 22.639], [9.227, 6.257, 24.6], [8.871, 2.669, 15.168], [1.214, 8.002, 22.84], [3.655, 8.007, 20.473], [5.347, 9.758, 23.123], [3.618, 4.504, 20.47], [2.556, 9.793, 20.963], [6.464, 8.008, 22.83], [9.653, 1.84, 15.813], [5.103, 7.906, 18.965], [9.774, 1.547, 12.884], [2.399, 0.966, 18.966], [10.358, 2.806, 21.013], [1.211, 6.263, 18.545], [10.345, 5.394, 16.455], [10.146, 4.072, 18.824], [8.974, 9.075, 16.877], [8.209, 5.543, 16.012], [6.489, 1.35, 15.538], [5.326, 1.074, 19.0], [6.869, 10.074, 17.19], [3.222, 10.305, 15.702], [9.393, 6.111, 15.915], [5.531, 6.454, 15.188], [5.835, 7.573, 15.248], [5.089, 9.754, 20.892], [6.19, 1.738, 13.221], [10.257, 2.336, 16.827]]}, "structure_after_r2SCAN": {"cell_angstrom": [10.5, 10.5, 30.0], "elements": "O O O O O Si Si O O O O O O O Si O O Si O O O Si Si Si Si O O Si O O O Si O Si O O O O O O O Si O O O Si O Si O O Si Si O O Si O Si O O Si Si O O O Si O Si O O Si O Si O O O O Hf Hf O Hf Hf O O O O O O O O Hf O O Hf Hf O Hf O Hf Hf O O O Hf O Hf Hf O Hf O Hf O O O O Hf O Hf Hf O Hf O Hf O Hf O O O O O O O O O O O O O O O Hf Hf Hf O O C O Sr O O Sr O O Sr O Sr O O C C C O O O O", "tags": "00010000110000011110000101110100111110010010011010111110110100111001111021121221221111122221212221111121122211212212122211121112221211222121211211111111111111111111", "positions_angstrom": [[8.595, 2.858, 5.34], [7.49, 2.323, 7.651], [4.572, 2.184, 7.935], [4.416, 6.265, 12.213], [8.938, 7.068, 8.592], [7.246, 3.088, 6.242], [4.482, 1.883, 6.346], [7.182, 4.684, 6.524], [7.919, 2.98, 11.716], [4.82, 0.07, 9.568], [0.291, 10.341, 8.005], [3.583, 8.041, 5.888], [9.866, 8.601, 6.299], [5.073, 6.066, 6.453], [10.054, 2.414, 5.943], [9.926, 4.67, 11.668], [1.898, 5.604, 12.172], [4.653, 1.69, 9.477], [3.286, 2.063, 10.221], [5.875, 2.416, 5.662], [7.478, 7.368, 6.49], [3.532, 6.531, 6.492], [8.811, 2.454, 8.573], [4.51, 7.875, 11.926], [6.568, 6.095, 7.027], [8.78, 3.801, 9.427], [2.39, 9.81, 10.497], [2.683, 2.295, 11.719], [2.935, 6.519, 8.013], [3.419, 4.982, 10.089], [10.207, 0.818, 5.605], [3.209, 9.513, 6.476], [1.145, 2.566, 11.663], [10.104, 8.756, 11.788], [0.774, 9.643, 12.543], [2.888, 0.86, 12.578], [9.035, 1.166, 9.522], [2.65, 5.409, 5.679], [6.499, 6.269, 8.648], [5.896, 2.298, 10.324], [4.184, 0.282, 6.101], [2.167, 3.931, 6.22], [0.967, 5.706, 9.713], [8.343, 9.506, 8.117], [10.048, 2.59, 7.553], [7.663, 6.818, 9.631], [3.564, 3.585, 12.319], [9.527, 10.202, 9.015], [7.766, 5.702, 10.806], [0.786, 3.398, 5.516], [3.373, 5.083, 11.72], [2.359, 9.898, 12.116], [9.981, 9.416, 10.32], [4.317, 8.119, 10.314], [0.562, 5.764, 11.293], [2.064, 4.099, 7.854], [3.675, 9.428, 9.58], [3.306, 8.698, 12.686], [1.741, 9.798, 5.881], [8.539, 4.282, 10.94], [8.673, 8.107, 7.323], [3.147, 9.31, 8.078], [10.448, 7.217, 11.645], [5.915, 8.56, 12.423], [7.23, 9.176, 11.675], [3.262, 2.797, 5.815], [2.335, 5.307, 8.925], [7.349, 8.237, 10.347], [7.212, 0.285, 11.411], [6.646, 1.841, 11.704], [8.66, 9.029, 12.492], [0.245, 10.005, 6.415], [4.55, 3.242, 23.984], [3.873, 0.815, 15.468], [2.953, 4.638, 18.191], [2.108, 3.241, 24.044], [4.371, 1.478, 19.91], [3.257, 4.99, 23.619], [9.758, 8.49, 22.03], [9.353, 4.362, 16.614], [0.669, 6.74, 22.52], [9.798, 10.245, 23.98], [3.12, 3.174, 20.237], [10.816, 8.858, 18.27], [7.817, 3.076, 16.866], [10.872, 10.209, 20.441], [9.483, 7.764, 14.86], [9.798, 3.245, 23.983], [7.356, 3.242, 24.037], [3.256, 1.49, 23.618], [7.037, 1.493, 22.219], [5.702, 5.063, 18.409], [8.503, 4.992, 23.611], [9.61, 5.073, 19.905], [2.108, 10.239, 24.043], [0.671, 3.242, 22.514], [9.76, 1.498, 22.026], [6.852, 3.391, 18.623], [9.646, 1.509, 19.985], [3.005, 8.838, 18.264], [5.665, 6.748, 20.406], [8.266, 5.241, 18.218], [3.257, 8.489, 23.62], [10.828, 6.738, 20.188], [6.823, 10.064, 18.419], [5.919, 6.743, 22.51], [7.033, 4.993, 22.22], [8.504, 8.491, 23.612], [8.431, 3.149, 19.814], [1.764, 3.135, 18.724], [4.51, 1.493, 22.032], [5.128, 4.226, 15.405], [7.357, 6.743, 24.036], [4.55, 10.245, 23.99], [1.776, 10.276, 18.871], [4.508, 8.496, 22.033], [6.926, 6.777, 18.842], [8.506, 1.493, 23.61], [1.785, 1.491, 22.228], [0.672, 10.24, 22.513], [8.185, 8.35, 18.29], [9.593, 8.465, 19.837], [3.198, 6.724, 19.94], [5.919, 3.242, 22.511], [10.879, 1.407, 18.438], [8.342, 6.739, 20.261], [5.654, 3.238, 20.351], [1.783, 4.993, 22.233], [2.11, 6.74, 24.051], [4.553, 6.743, 23.987], [8.422, 10.491, 19.592], [7.358, 10.243, 24.038], [2.116, 9.83, 15.746], [10.53, 1.123, 14.949], [9.755, 4.998, 22.028], [4.506, 4.996, 22.03], [9.798, 6.742, 23.992], [9.43, 3.04, 14.655], [1.785, 8.486, 22.231], [4.209, 8.476, 19.88], [5.919, 10.243, 22.514], [4.169, 4.988, 19.856], [3.119, 10.289, 20.353], [7.035, 8.493, 22.221], [10.334, 2.34, 15.265], [5.652, 8.376, 18.385], [9.854, 1.555, 12.581], [2.952, 1.439, 18.337], [10.947, 3.278, 20.392], [1.721, 6.756, 17.964], [10.531, 6.168, 16.06], [10.689, 4.544, 18.219], [9.553, 9.664, 16.348], [8.495, 5.782, 15.301], [6.32, 1.766, 15.472], [5.862, 1.58, 18.342], [7.341, 10.465, 16.591], [2.995, 10.575, 15.61], [9.503, 6.627, 15.365], [5.208, 5.379, 15.562], [5.27, 6.526, 15.69], [5.654, 10.257, 20.276], [6.024, 1.837, 13.127], [10.966, 2.952, 16.206]]}, "run_times": ["melt and quench of 2 cells with the learned potential PET-MAD, 64 runs (164 atoms): 3,120 to 6,365 s each on 4 vCPUs (AMD EPYC, Intel Xeon).", "r²SCAN relaxation, 126 runs (164 atoms): 110 to 1,113 s each on 16 vCPUs (AMD EPYC, Intel Xeon).", "HSE06 single point, 4 runs (164 atoms): 417 to 576 s each on 16 vCPUs (AMD EPYC)."]}